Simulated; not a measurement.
{"formula": "K6FeCl8", "space_group": "Immm", "property": "band gap", "method": {"name": "HSE06, without phonons or spin–orbit coupling", "program": "dft", "known_error": "In our tests on 44 magnetic insulators of 3d metals, HSE06 missed the measured gap, mostly an edge of absorption, by 0.7 eV on average, and was usually too wide."}, "notes": ["Excitations within a partly filled d shell can absorb light far below this gap.", "Coordinates of k are in the reciprocal axes of the conventional cell.", "The remaining notes are on the crystal's structure and ground state.", "r²SCAN+U+rVV10 can choose the wrong magnetic order, or give one to a crystal that really has none.", "With a U, an order of the d orbitals can distort a crystal far more than it really does."], "caution": "The crystal's structure or ground state is in some doubt; see the notes after the results.", "structure": {"cell": {"a": 8.656, "b": 8.694, "c": 12.279}, "sites": [["K", "2a", 0, 0, 0], ["K", "2c", 0.5, 0.5, 0], ["K", "8k", 0.25, 0.25, 0.25], ["Fe", "2b", 0, 0.5, 0.5], ["Cl", "4i", 0, 0, 0.25], ["Cl", "4j", 0.5, 0, 0.2093], ["Cl", "8n", 0.2942, 0.2068, 0]], "relaxed_in": "r²SCAN+U+rVV10 (U = 2.5 eV on Fe)", "starting_structure": "a calculated one, made by putting other elements into a structure from the Materials Project or the Crystallography Open Database and relaxing it with the learned potential PET-OMat"}, "values": {"band_gap_eV": 3.92, "gap_type": "direct", "valence_top_at": "zone-boundary point k = (0, 0, 1)", "conduction_bottom_at": "zone-boundary point k = (0, 0, 1)", "least_direct_gap_eV": 3.92, "sizes_of_the_largest_moments_within_atomic_spheres_μB": {"Fe": 3.66}}, "ground_state": {"method": "r²SCAN+U+rVV10", "program": "dft", "energy_above_hull_meV_per_atom": 27, "band_gap_eV": 3.24, "magnetic_order": "ferromagnetic", "kind_of_order_is_decided_in_this_method": false}, "notes_on_the_results": {"notes": ["Both edges belong to the minority spin.", "The remaining notes are on the crystal's structure and ground state.", "The crystal's structure is within 0.1 Å of space group Fm-3m.", "The crystal's relaxation began in space group Fm-3m with 15 atoms in the primitive cell, and didn't keep that symmetry.", "The magnetic order is undecided, since the lowest states are too close to rank with confidence. The spins lie 8.7 Å or more apart and hardly couple, so they would be paramagnetic at all but the lowest temperatures."]}, "run_times": {"this_property": ["HSE06 single point with band energies (15 atoms, 16 k-points, bands at 3 k-points, spin-polarised): 65 s on 16 vCPUs (Intel Xeon)."]}}